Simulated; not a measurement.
{"formula": "LaSbS2Br2", "space_group": "P2_1/c", "property": "point defect", "of": {"defect": "S vacancy", "site": ["S", "4e", 0.1644, 0.0703, 0.8121]}, "method": {"name": "HSE06 supercell at one k-point, with the atoms held where r²SCAN+rVV10 left them after a search in PBEsol, and corrected for its size", "program": "VASP 6.6.1, with our DFT code for the band gap and the permittivities, and pydefect 0.10.1 for the correction", "known_error": "Seven anion vacancies' levels were 0.5 eV from measured ones on average."}, "notes": ["Charges from +2 to −2 were calculated, in a supercell of 96 atoms whose images lie 12.7 Å apart. There, at one mean-value k-point, away from Γ, VASP relaxed 20 defect structures with PBEsol, and then, with r²SCAN+rVV10, the best at each charge that the defect held. A relaxation stops, often at its first step in the second functional, once it is predicted to gain under 4 meV more in the first or 8 meV in the second, and that gain is counted. One that runs out of steps may have up to 50 meV left. The size correction (after Kumagai and Oba) uses a static permittivity of 9.7 to 13.4 by axis. Of three sites it is on the one that is lowest at a charge of +2, by 0.35 and 0.48 eV in PBEsol. Its other charges were started only there, and on another site its levels may differ. Of the four sites that S has, only three were calculated.", "Only the nearest neighbours are listed, so longer bonds may be left out.", "The remaining notes are on the crystal's structure and ground state.", "The gap in r²SCAN+rVV10 is typically 20 to 30% too narrow, by our tests."], "caution": "Some of these results are doubtful; see the notes after them.", "values": {"host_band_gap_eV": 2.99, "stable_charges": null, "transition_levels": [{"charges": "+2/+1", "above_valence_band_eV": 1.23, "below_conduction_band_eV": 1.76}, {"charges": "+1/0", "above_valence_band_eV": 1.36, "below_conduction_band_eV": 1.63}, {"charges": "0/-2", "above_valence_band_eV": null, "below_conduction_band_eV": null}]}, "structure": {"cell": {"a": 8.796, "b": 9.226, "c": 17.235, "beta": 104.43}, "sites": [["La", "4e", 0.1125, 0.1307, 0.2354], ["La", "4e", 0.3775, 0.6239, 0.256], ["Sb", "4e", 0.2277, 0.6584, 0.9462], ["Sb", "4e", 0.2328, 0.0464, 0.9569], ["S", "4e", 0.0287, 0.6498, 0.4492], ["S", "4e", 0.1613, 0.6699, 0.8017], ["S", "4e", 0.1644, 0.0703, 0.8121], ["S", "4e", 0.4262, 0.6481, 0.4483], ["Br", "4e", 0.0532, 0.617, 0.1261], ["Br", "4e", 0.3375, 0.5668, 0.6573], ["Br", "4e", 0.3419, 0.1801, 0.6647], ["Br", "4e", 0.4223, 0.1208, 0.3685]], "relaxed_in": "r²SCAN+rVV10", "starting_structure": "a measured one from the Crystallography Open Database"}, "ground_state": {"method": "r²SCAN+rVV10", "program": "our DFT code", "energy_above_hull_meV_per_atom": 0, "magnetic_order": "none"}, "notes_on_the_results": {"notes": ["VASP then ran HSE06 on five of the defect's structures and on the perfect cell, with the atoms held. Those are the states that were stable in r²SCAN or might become so, and the hybrid hasn't tested any other charge. The valence-band top is the perfect cell's highest level, moved by r²SCAN's step from its k-point to the true top, and the gap of 3.0 eV is HSE06's by our DFT code. These values leave out spin–orbit coupling, which narrows the ground state's gap by 0.07 eV.", "The study in r²SCAN has these doubts. At a charge of −2, but for the move of the conduction-band bottom to HSE06's, electrons are bound hardly more deeply than in the perfect crystal, if at all, and may lie on the host. So that charge isn't counted. A separate search, for the crystal's doping limits, found this defect lower, with a formation energy at the valence-band top of 3.33 eV at a charge of −1 and 5.90 eV at −2, though perhaps on another site. So a stable charge or a level may be missing or wrong here. Whether a charge more negative than 0 is stable isn't known, since that turns on an energy that this method can't give. The hybrid ran only on its structures, so a level beside a charge of −2 isn't settled here either.", "As the Fermi level rises through the gap, the defect's charge seems to go from +2 to +1, then 0, then −2. (+2/+1) lies 1.23 eV above the valence-band top and 1.76 eV below the conduction-band bottom. (+1/0) lies 1.36 eV above the valence-band top and 1.63 eV below the conduction-band bottom. (0/−2) isn't settled, and came out 2.61 eV above the valence-band top and 0.38 eV below the conduction-band bottom. It takes more than one electron at once (negative U), and there the charge −1 lies 0.19 eV higher.", "Counting from the valence-band top, the study from r²SCAN+rVV10's energies, in the same gap, has (+2/+1) at 1.14 eV; (+1/0) at 1.37 eV; (0/−2) at 2.54 eV. Not all of that study's levels are settled.", "At a charge of +2, its nearest Sb (at first 2.43 Å away) moves about 0.45 Å outwards, and its nearest La (at first 2.93 Å away) moves about 0.25 Å outwards. At a charge of +1, with one unpaired electron and 71% of the atoms' spin on one Sb, its nearest Sb (at first 2.43 Å away) moves about 0.15 Å inwards, and its nearest La (at first 2.93 Å away) moves about 0.2 Å outwards. At a charge of 0, its nearest Sb (at first 2.43 Å away) moves about 0.9 Å inwards, and its nearest La (at first 2.93 Å away) moves about 0.05 Å outwards. At a charge of −2, one Sb atom nearby moves 2.0 Å, into the empty site, and then has 2 S at 2.53 to 2.99 Å.", "The charge +1 is stable by only 0.07 eV, which is within this method's error, so it may not be stable at all. HSE06 often makes so wide a gap too narrow, by a few tenths of an eV or, in the widest, by over 2 eV, so levels may lie further from one edge or both than is given, and one just inside the true gap may be missed."]}, "run_times": {"this_property": ["Our DFT code, r²SCAN single point, 2 runs (48 atoms): 24 s (36 k-points) and 37 s (12 k-points) on 16 vCPUs.", "Our DFT code, r²SCAN single point with band energies, 2 runs (48 atoms, 12 k-points): 36 s (bands at 38 k-points) and 37 s (bands at 37 k-points) on 16 vCPUs (AMD EPYC).", "Our DFT code, HSE06 single point with band energies (48 atoms, 4 k-points, bands at 3 k-points): 15 min on 32 vCPUs (Intel Xeon).", "Our DFT code, r²SCAN single point with band energies (48 atoms, 16 k-points, bands at 4 k-points): 39 s on 16 vCPUs (Intel Xeon).", "Our DFT code, r²SCAN DFPT Γ-point phonons, permittivity and Born charges with their ground state (48 atoms, 12 k-points, further k-points of its own for the field's response): 15 min on 16 vCPUs (Intel Xeon).", "pydefect, finite-size charge corrections, 24 runs: 2 to 3 s each on 4 vCPUs, summing to 56 s.", "Its runs, timed or not, include those on the perfect crystal, and the semilocal search for the defect's structures."]}}